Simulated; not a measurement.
{"formula": "Cd5SeS4", "space_group": "R3m", "property": "point defect", "of": {"defect": "Se on Cd's site", "site": ["Cd", "3a", 0, 0, 0.7976]}, "method": {"name": "DD-RSH-CAM supercell at one k-point, with the atoms held where r²SCAN+rVV10 left them after a search in PBEsol, and corrected for its size", "program": "VASP 6.6.1, with our DFT code for the band gap and the permittivities, and pydefect 0.10.1 for the correction", "known_error": "This sort of defect wasn't checked systematically, but donors' levels deeper than 0.1 eV were 0.4 eV from measured ones on average, and anion vacancies' 0.2 eV."}, "notes": ["The remaining notes are on the crystal's structure and ground state.", "The gap in r²SCAN+rVV10 is typically 20 to 30% too narrow, by our tests."], "caution": "Some of these results are doubtful; see the notes after them.", "structure": {"cell": {"a": 4.171, "c": 51.133}, "sites": [["Cd", "3a", 0, 0, 0], ["Cd", "3a", 0, 0, 0.1965], ["Cd", "3a", 0, 0, 0.3987], ["Cd", "3a", 0, 0, 0.5955], ["Cd", "3a", 0, 0, 0.7976], ["Se", "3a", 0, 0, 0.6471], ["S", "3a", 0, 0, 0.0494], ["S", "3a", 0, 0, 0.2461], ["S", "3a", 0, 0, 0.4483], ["S", "3a", 0, 0, 0.8472]], "relaxed_in": "r²SCAN+rVV10", "starting_structure": "a calculated one from the Alexandria database"}, "values": {"host_band_gap_eV": 2.22, "stable_charges": [2, 1, 0, -1], "further_charges_may_be_stable": true, "transition_levels": [{"charges": "+2/+1", "above_valence_band_eV": 0.39, "below_conduction_band_eV": 1.83}, {"charges": "+1/0", "above_valence_band_eV": 0.71, "below_conduction_band_eV": 1.51}, {"charges": "0/-1", "above_valence_band_eV": 2.01, "below_conduction_band_eV": 0.21}]}, "ground_state": {"method": "r²SCAN+rVV10", "program": "our DFT code", "energy_above_hull_meV_per_atom": 7, "magnetic_order": "none"}, "notes_on_the_results": {"notes": ["Charges from +4 to −2 were calculated, in a supercell of 70 atoms whose images lie 11.0 Å apart. There, at one k-point, VASP relaxed 27 defect structures with PBEsol, and then, with r²SCAN+rVV10, the best at each charge that the defect held. A relaxation stops, often at its first step in the second functional, once it is predicted to gain under 4 meV more in the first or 8 meV in the second, and that gain is counted. One that runs out of steps may have up to 50 meV left. The size correction (after Kumagai and Oba) uses a static permittivity of 9.1 to 9.2 by axis. Of three sites it is on the one that is lowest at a charge of +4, by 0.08 and 0.43 eV in PBEsol. Its other charges were started only there, and on another site its levels may differ. Of the five sites that Cd has, only three were calculated.", "VASP then ran DD-RSH-CAM on five of the defect's structures and on the perfect cell, with the atoms held. Those are the states that were stable in r²SCAN or might become so, and the hybrid hasn't tested any other charge. The valence-band top is the perfect cell's highest level, moved by r²SCAN's step from its k-point to the true top, and the gap of 2.2 eV is DD-RSH-CAM's by our DFT code. DD-RSH-CAM's share of exact exchange falls from 100% at short range to 18% at long range, which is the inverse of the crystal's electronic permittivity, and is half way between at 0.4 Å.", "As the Fermi level rises through the gap, the defect's charge seems to go from +2 to +1, then 0, then −1. (+2/+1) lies 0.39 eV above the valence-band top and 1.83 eV below the conduction-band bottom. (+1/0) lies 0.71 eV above the valence-band top and 1.51 eV below the conduction-band bottom. (0/−1) lies 2.01 eV above the valence-band top and 0.21 eV below the conduction-band bottom.", "Counting from the valence-band top, the study from r²SCAN+rVV10's energies, in HSE06's gap of 1.7 eV, has (+1/0) at 0.34 eV; (0/−1) at 1.54 eV; (−1/−2) at 1.66 eV. That puts (+1/0) 1.37 eV, (0/−1) 0.17 eV and (−1/−2) 0.06 eV below HSE06's conduction-band bottom.", "At a charge of +2, it has 4 S at 2.27 to 2.57 Å, where Cd had 4 S at 2.54 Å. At a charge of +1, with one unpaired electron and 80% of the atoms' spin on one Se and one S, it has 3 S at 2.37 to 2.53 Å, where Cd had 4 S at 2.54 Å, and lies 0.5 Å off the site. At a charge of 0, it has 3 S at 2.44 to 2.47 Å, where Cd had 4 S at 2.54 Å, and lies 0.9 Å off the site. At a charge of −1, with one unpaired electron and 69% of the atoms' spin on one Se, it has 2 S at 2.42 to 2.53 Å, where Cd had 4 S at 2.54 Å, and lies 1.2 Å off the site.", "Places off the site weren't searched at a charge of +4, and so small an ion may lie lower at one. Only the nearest neighbours are listed, so longer bonds may be left out.", "The study in r²SCAN has these doubts, which the hybrid hasn't tested. A separate search, for the crystal's doping limits, found this defect lower, with a formation energy at the valence-band top of 0.78 eV at a charge of +2 and 0.97 eV at +1, though perhaps on another site. So a stable charge or a level may be missing or wrong here."]}, "run_times": {"this_property": ["Our DFT code, r²SCAN DFPT permittivity and Born charges with their ground state (10 atoms, 121 k-points, 864-point k-mesh for the field's response in a reduced basis): 13 min on 16 vCPUs (Intel Xeon).", "Our DFT code, RPA@r²SCAN dielectric matrix at one q-point with its ground state (10 atoms, 4 k-points, 1,071 empty bands, 150 eV screening cutoff): 30 s on 16 vCPUs (AMD EPYC).", "Our DFT code, DD-RSH-CAM single point (10 atoms, 100 k-points): 1.8 min on 16 vCPUs (Intel Xeon).", "Our DFT code, r²SCAN single point, 2 runs (10 atoms): 5 s (49 k-points) and 12 s (196 k-points) on 4 vCPUs (Intel Xeon).", "Our DFT code, r²SCAN single point with band energies, 3 runs (10 atoms): from 11 s (100 k-points, bands at 4 k-points) to 26 s (49 k-points, bands at 3 k-points) on 4 vCPUs (Intel Xeon), summing to 53 s.", "Our DFT code, HSE06 single point (10 atoms, 100 k-points): 60 s on 16 vCPUs (Intel Xeon).", "Our DFT code, r²SCAN DFPT Γ-point phonons, permittivity and Born charges with their ground state (10 atoms, 121 k-points, 864-point k-mesh for the field's response in a reduced basis): 24 min on 16 vCPUs (Intel Xeon).", "pydefect, finite-size charge corrections, 29 runs: 2 to 4 s each on 4 vCPUs (Intel Xeon), summing to 76 s.", "Its runs, timed or not, include those on the perfect crystal, and the semilocal search for the defect's structures."]}}